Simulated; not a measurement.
{"formula": "SrCaMg2F8", "space_group": "I-4", "property": "elastic stiffness", "method": {"name": "r²SCAN, from the stresses under strains of about 1% with the atoms relaxed, at 0 K", "program": "dft", "known_error": "In our tests of r²SCAN on semiconductors and insulators without moments, the bulk modulus was typically 6% from the measured one (167 crystals), and the shear modulus 4%, mostly too high (57)."}, "notes": ["The constants are the independent ones, in Voigt's notation, with x along a and y in the plane of a and b.", "The remaining notes are on the crystal's structure and ground state.", "The gap of a halide in r²SCAN is typically 25 to 35% too narrow, by our tests."], "structure": {"cell": {"a": 5.33, "c": 11.206}, "sites": [["Sr", "2a", 0, 0, 0], ["Ca", "2c", 0, 0.5, 0.25], ["Mg", "2b", 0, 0, 0.5], ["Mg", "2d", 0, 0.5, 0.75], ["F", "8g", 0.165, 0.252, 0.4089], ["F", "8g", 0.1827, 0.749, 0.8346]], "relaxed_in": "r²SCAN", "starting_structure": "a calculated one from the Alexandria database"}, "values": {"bulk_modulus_GPa": null, "shear_modulus_GPa": null, "young_modulus_GPa": null, "poisson_ratio": null, "elastically_stable": false, "elastic_constants_GPa": {"C11": 116, "C12": 65.1, "C13": 40.3, "C33": 105, "C44": 19.1, "C66": -9.3, "C16": 29.8}, "density_g_per_cm3": 3.42}, "ground_state": {"method": "r²SCAN", "program": "dft", "energy_above_hull_meV_per_atom": 67, "magnetic_order": "none"}, "notes_on_the_results": {"notes": ["The crystal is mechanically unstable, and has no moduli: a strain in the proportions ε₁ = −0.3, ε₂ = 0.3, ε₆ = 1 lowers its energy."]}, "run_times": {"this_property": ["r²SCAN relaxation in a fixed cell for the elastic constants, 5 runs (12 atoms, 128 k-points): from 5 s (1 step) to 21 s (5 steps) on 16 vCPUs (AMD EPYC), summing to 85 s."]}}